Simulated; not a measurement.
{"formula": "Ce2SiO4Se", "space_group": "Pbcm", "property": "effective masses", "method": {"name": "r²SCAN+U without spin–orbit coupling or phonons, as the bare bands' conductivity masses, averaged over each edge's carriers at 300 K", "program": "The DFT code and BoltzTraP2 26.3.1"}, "notes": ["A carrier's mass is the harmonic mean over directions.", "The distance to the next band is the least at one k-point, among the states within 0.1 eV of the edge.", "The masses are averaged over magnetic domains.", "A density-of-states mass is that of one band with both spins which would hold as many carriers.", "The moments are held in their order, which a real crystal may have lost at 300 K. Another order, even of nearly the same energy, can halve or double a heavy mass.", "Values are capped at 50 mₑ. A heavier mass is only rough, and the interpolation's noise can make it far too light.", "These masses can depend strongly on the U, and with the same U two codes differed by a quarter in one of our tests. Real carriers in such a crystal may hop as small polarons, which are left out.", "Coordinates of k are in the reciprocal axes of the conventional cell.", "The remaining notes are on the crystal's structure and ground state.", "In our tests on UO₂, CeO₂ and CeF₃, the gap in r²SCAN+U was about 1 to 3 eV too narrow (against the measured gaps in Chen and Kaltsoyannis, J. Phys. Chem. C 126, 11426, 2022; Lukens et al., Chemical Science, 2023; and Itoh et al., Journal of Luminescence, 2009).", "r²SCAN+U can choose the wrong magnetic order, or give one to a crystal that really has none."], "caution": "Some of these results are doubtful; see the notes after them.", "structure": {"cell": {"a": 6.251, "b": 7.281, "c": 11.154}, "sites": [["Ce", "4c", 0.106, 0.25, 0], ["Ce", "4d", 0.3741, 0.5357, 0.25], ["Si", "4c", 0.611, 0.25, 0], ["O", "8e", 0.2329, 0.5775, 0.0325], ["O", "8e", 0.4515, 0.2324, 0.6162], ["Se", "4d", 0.0797, 0.8956, 0.25]], "relaxed_in": "r²SCAN+U (U = 1 eV on Ce)", "starting_structure": "a measured one from the Crystallography Open Database"}, "values": {"electron_mass_mₑ": "over 50", "electron_masses_by_direction_mₑ": {"along b": 29, "along c": "over 50", "along a": "over 50"}, "electron_density_of_states_mass_mₑ": 14, "effective_density_of_conduction_states_at_300_K_per_cm3": 1.4e+21, "conduction_bottom_at": "zone-boundary point k = (0.5, 0, 0)", "distance_to_the_next_conduction_band_of_its_spin_eV": 0.0, "distance_to_the_conduction_bottom_of_the_other_spin_eV": 0.79, "hole_mass_mₑ": 20, "hole_masses_by_direction_mₑ": {"along b": 8.2, "along a": "over 50", "along c": "over 50"}, "hole_density_of_states_mass_mₑ": 6.3, "effective_density_of_valence_states_at_300_K_per_cm3": 4e+20, "valence_top_at": "Γ", "distance_to_the_next_valence_band_of_its_spin_eV": 0.0, "distance_to_the_valence_top_of_the_other_spin_eV": 0.34}, "ground_state": {"method": "r²SCAN+U", "program": "dft", "energy_above_hull_meV_per_atom": 0, "magnetic_order": "ferromagnetic", "kind_of_order_is_decided_in_this_method": false}, "notes_on_the_results": {"notes": ["Electrons, whose edge lies at the zone-boundary point k = (0.5, 0, 0): 28.7 mₑ along b, 100 along c and 130 along a, with a harmonic mean of 57. Their density-of-states mass, that of one band with both spins which would hold as many carriers as all their valleys do, is 14.3 mₑ. At the edge's own wavevector, the next band of its spin lies 0.03 eV higher. Among the states within 0.1 eV of the edge, that vertical distance falls to zero. The other spin's edge lies about 0.79 eV higher.", "Holes, whose edge lies at Γ: 8.25 mₑ along b, 64 along a and 81 along c, with a harmonic mean of 20.1. Their density-of-states mass, that of one band with both spins which would hold as many carriers as all their valleys do, is 6.31 mₑ. At the edge's own wavevector, the next band of its spin lies 0.05 eV lower. Among the states within 0.1 eV of the edge, that vertical distance falls to zero. The other spin's edge lies about 0.34 eV lower.", "The gap of these bands, 1.69 eV, is well under HSE06's, 3.45, so their edges may be other states than the real ones, or have other shapes.", "The conduction band may be cerium's 4f, which r²SCAN misplaces.", "The remaining notes are on the crystal's structure and ground state.", "The magnetic order is undecided, since the lowest states are too close to rank with confidence.", "An order of the f orbitals shifts atoms by up to 0.06 Å, which is averaged out in the structure that is given."], "on_the_method": {"known_error": "We have no test on magnets or on bands as narrow as its electrons' and holes', whose masses depend strongly on the functional and the U, and whose real carriers often hop as small polarons."}}, "run_times": {"this_property": ["r²SCAN+U single point with band energies, 7 runs (32 atoms, 72 k-points, spin-polarised): from 6.3 min (bands at 39 k-points) to 11 min (bands at 160 k-points) on 16 vCPUs (AMD EPYC), summing to 62 min.", "BoltzTraP2, band interpolation and Boltzmann transport (32 atoms, 36 bands, 223 irreducible k-points): 8 s on 4 vCPUs (AMD EPYC).", "Together these used 17 vCPU-hours."]}}